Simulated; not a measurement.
{"formula": "La2Ru5Si4", "space_group": "Fmmm", "property": "band gap", "method": {"name": "HSE06, without phonons or spin–orbit coupling", "program": "dft", "known_error": "In our tests HSE06 closed several narrow gaps, of up to 0.3 eV, and an optical one of 0.75 eV. A zero can also be false where the real crystal has a lower symmetry."}, "structure": {"cell": {"a": 5.921, "b": 10.304, "c": 12.679}, "sites": [["La", "8i", 0, 0, 0.3693], ["Ru", "4a", 0, 0, 0], ["Ru", "8e", 0.25, 0.25, 0], ["Ru", "8f", 0.25, 0.25, 0.25], ["Si", "16m", 0, 0.1566, 0.1307]], "relaxed_in": "r²SCAN", "starting_structure": "a calculated one from the Alexandria database"}, "values": {"band_gap_eV": 0.0}, "ground_state": {"method": "r²SCAN", "program": "dft", "energy_above_hull_meV_per_atom": 36, "band_gap_eV": 0.0, "magnetic_order": "none"}, "run_times": {"this_property": ["HSE06 single point with band energies (11 atoms, 5×5×5 k-mesh, bands at 8 k-points): 32 s on 16 vCPUs (AMD EPYC)."]}}